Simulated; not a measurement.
{"formula": "HfSnTe3", "space_group": "Pnma", "property": "refractive index and optical absorption", "method": {"name": "r²SCAN+rVV10 by independent particles, moved to HSE06's gap, without excitons, local fields, phonons or spin–orbit coupling", "program": "dft", "known_error": "In our tests on 54 crystals with direct gaps over 1.2 eV, it missed the refractive index measured below the gap by 3% on average, while Abbe numbers were about a quarter too high, and absorption near the edge was often only half the measured."}, "notes": ["Local fields would lower the index and the absorption most for light polarised perpendicular to its chains. If p, d or f levels of Te form a band edge, spin–orbit coupling mixes them, which can brighten a weak or forbidden transition, though not one that parity forbids, and can shrink the spread between polarisations.", "The remaining notes are on the crystal's structure and ground state.", "The ground state's band edges weren't searched for again with spin–orbit coupling, so its gap with that may be too wide. The ground state's two gaps alone don't show whether spin–orbit coupling has inverted the bands.", "With spin–orbit coupling a gap in r²SCAN+rVV10 is usually too narrow, unless the bands are inverted, so it needn't be nearer the real one than the gap without."], "caution": "Some of these results are doubtful; see the notes after them.", "structure": {"cell": {"a": 10.365, "b": 4.081, "c": 15.514}, "sites": [["Hf", "4c", 0.1568, 0.25, 0.0483], ["Sn", "4c", 0.0562, 0.25, 0.6613], ["Te", "4c", 0.0173, 0.25, 0.8877], ["Te", "4c", 0.1706, 0.25, 0.4841], ["Te", "4c", 0.2624, 0.25, 0.2197]], "relaxed_in": "r²SCAN+rVV10", "starting_structure": "a guess, made by putting other elements into another crystal's structure, and relaxing or resizing it with learned potentials"}, "values": {"refractive_index_at_long_wavelengths": 3.56, "electronic_permittivity": 12.7, "refractive_index_at_589_nm": 4.28, "refractive_index_at_589_nm_by_polarisation": {"along a": 4.68, "along b": 3.64, "along c": 4.65}, "birefringence_at_long_wavelengths": 0.362, "birefringence_at_589_nm": 1.04, "abbe_number": null, "onset_of_direct_absorption_at_1_per_μm_eV": 0.96, "onset_above_band_gap_eV": 0.22, "onset_of_direct_absorption_at_10_per_μm_eV": 1.37, "direct_absorption_at_589_nm_per_μm": 20, "efficiency_of_an_ideal_solar_cell_0.5_μm_thick_by_direct_absorption_percent": 20.4}, "ground_state": {"method": "r²SCAN+rVV10", "program": "dft", "energy_above_hull_meV_per_atom": 21, "magnetic_order": "none"}, "notes_on_the_results": {"notes": ["Every transition is moved up by 0.25 eV, which makes the least direct gap 0.75 eV, as in HSE06. That is also its band gap, to within 0.02 eV.", "The transition across r²SCAN+rVV10's least direct gap, at Γ, is forbidden or nearly so: its Kane energy 2|p|²/m is under 0.01 eV. The first transition at that point whose mean Kane energy is 1 eV or more lies 0.50 eV higher.", "Some polarisation reaches 1 per μm at 0.83 eV, and each has done so by 1.23 eV. But they don't all reach it at once until 1.38 eV. By axis, it is first reached at 0.83 eV along a, 1.22 eV along b and 0.96 eV along c.", "Up to 8 eV, the mean ε₂, smoothed by 0.1 eV, has peaks of 5.1 at 1.4 eV, 14 at 2.5 eV and 15 at 4.3 eV.", "Light of 589 nm lies above the direct gap, so the index there is the real part of a complex one, which we haven't tested and which can change fast with the wavelength. The mean index doesn't rise from 656 nm to 486, where it is 4.29 and 3.79, so it has no Abbe number.", "Sunlight (AM1.5G) offers 58.4 mA/cm² above the band gap of 0.74 eV, of which a film 500 nm thick on a mirror, with no reflection at its front, absorbs 48.6. With only the radiative loss of a perfect absorber with that gap, a film's efficiency would be 20.4%.", "Spin–orbit coupling, which is left out, narrows the least direct gap by 0.25 eV, and may move the onsets by as much. A solar cell's efficiency could be far from this one.", "The onsets share the error of HSE06's gap. In our tests on 27 semiconductors to which it gave under 1 eV, HSE06 missed the measured gap by 0.2 eV on average.", "The remaining notes are on the crystal's structure and ground state.", "In r²SCAN+rVV10, a gap as narrow as this crystal's is often half the real one, or less."]}, "run_times": {"this_property": ["HSE06 single point with band energies (20 atoms, 24 k-points, bands at 4 k-points): 34 s on 32 vCPUs (AMD EPYC).", "r²SCAN+rVV10 single point with independent-particle optics (20 atoms, 60 k-points, 30-point k-mesh for the optics, 309 bands, k·p interpolation between the k-points): 88 s on 16 vCPUs (Intel Xeon).", "r²SCAN+rVV10 single point with independent-particle optics (20 atoms, 60 k-points, 1 k-point for the optics, 47 empty bands): 41 s on 16 vCPUs (Intel Xeon).", "Together these used 53 vCPU-minutes."]}}